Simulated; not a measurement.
{"formula": "NbRuGe", "space_group": "Pnma", "property": "relaxed structure and formation energy", "method": {"name": "r²SCAN", "program": "dft", "known_error": "On alloys and other crystals with few anions or none in our tests, it missed measured formation enthalpies by 0.05 eV per atom and volumes by 1.5% on average. Its competing phases and elements may have used any of our builds. Put on one zero, their energies agreed within 0.13 meV per atom in nine of ten, but about one magnetic run in fifty ended in another state."}, "notes": ["A learned potential took the relaxation's first steps, and DFT finished it. No distortion of lower symmetry was looked for, except any that an order of spins or orbitals brings, so the crystal may be unstable against one.", "The hull is built from a list of measured and predicted phases of these elements, in the same method. Most of those were relaxed by a learned potential and then loosely by DFT, which in a few left the potential's cell as it was.", "In our tests the cohesive energies of 22 transition metals missed by 0.4 eV per atom on average, and a compound carries its elements' errors in proportion.", "The states at the Fermi level are averaged over about 0.1 eV.", "The formation energy is relative to bcc Nb, hcp Ru and diamond Ge."], "structure": {"cell": {"a": 6.357, "b": 3.958, "c": 7.378}, "sites": [["Nb", "4c", 0.0215, 0.25, 0.1913], ["Ru", "4c", 0.1479, 0.25, 0.5618], ["Ge", "4c", 0.2635, 0.25, 0.881]], "relaxed_in": "r²SCAN", "before_relaxation": {"source": "a calculated one, made by putting other elements into a structure from the Materials Project or the Crystallography Open Database and relaxing it with the learned potential PET-OMat", "space_group": "Pnma", "cell": {"a": 6.448, "b": 3.959, "c": 7.432}, "sites": [["Nb", "4c", 0.0178, 0.25, 0.1882], ["Ru", "4c", 0.1468, 0.25, 0.5625], ["Ge", "4c", 0.2628, 0.25, 0.881]]}}, "values": {"formation_energy_eV_per_atom": -0.46, "energy_above_hull_meV_per_atom": 12, "cohesive_energy_eV_per_atom": 6.0, "band_gap_eV": 0.0, "states_at_fermi_level_per_eV_per_atom": 0.73, "unenhanced_sommerfeld_coefficient_mJ_per_K2_per_mol_of_atoms": 1.72, "density_g_per_cm3": 9.54, "volume_Å3_per_atom": 15.47, "magnetic_order": "none", "dimensions_of_bonding": 3, "is_polar": false, "nearest_neighbours_Å": {"Ru–Ge": 2.45, "Nb–Ge": 2.74}, "neighbours": {"Nb": "5 Ge (2 at 2.74, 1 at 2.76 and 2 at 2.78 Å), 6 Ru at 2.85 to 3.04 Å and 4 Nb (2 at 3.29 and 2 at 3.46 Å)", "Ru": "4 Ge (2 at 2.45, 1 at 2.47 and 1 at 2.48 Å), 6 Nb at 2.85 to 3.04 Å and 2 Ru at 2.88 Å [distorted cuboctahedron]", "Ge": "4 Ru (2 at 2.45, 1 at 2.47 and 1 at 2.48 Å) and 5 Nb (2 at 2.74, 1 at 2.76 and 2 at 2.78 Å)"}, "shortest_distances_of_other_pairs_Å": {"Ge–Ge": 3.72}, "lowest_mixture_of_other_formulas": [{"formula": "Nb2Ru3Ge2", "space_group": "R3m", "share_of_atoms": 0.694, "formation_energy_eV_per_atom": -0.464, "structure_is_from": "OQMD"}, {"formula": "Nb5Ge3", "space_group": "I4/mcm", "share_of_atoms": 0.216, "formation_energy_eV_per_atom": -0.555, "structure_is_from": "Alexandria"}, {"formula": "Ru2Ge3", "space_group": "Pbcn", "share_of_atoms": 0.09, "formation_energy_eV_per_atom": -0.326, "structure_is_from": "the Materials Project"}], "energy_above_that_mixture_meV_per_atom": 11}, "notes_on_the_results": {"notes": ["The crystal lies 12 meV per atom above another structure of this formula, one built by analogy with a form of NbRuSi, in space group Ima2. That structure has a formation energy of −0.472 eV per atom and 15.3 Å³ per atom, and is listed with 18 atoms in its primitive cell. On its own mesh of k-points, that structure's gap is zero in r²SCAN.", "No lower state came from starting with parallel or opposed spins."]}, "run_times": {"relaxation_and_ground_state": ["The learned potential PET-MAD, first guess at the structure, which DFT may not use (12 atoms): 12 s on 4 vCPUs (AMD EPYC).", "r²SCAN single point, 9 runs (12 atoms): from 7 s (192 k-points, light settings) to 24 s (200 k-points, spin-polarised, light settings) on 4 vCPUs (AMD EPYC), summing to 2.2 min.", "r²SCAN single point, 3 runs (spin-polarised, light settings): from 10 s (12 atoms, 200 k-points) to 25 s (24 atoms, 96 k-points) on 16 vCPUs (AMD EPYC), summing to 54 s.", "r²SCAN relaxation (12 atoms, 224 k-points, 7 steps): 13 s on 16 vCPUs (AMD EPYC).", "r²SCAN single point with band energies (12 atoms, 240 k-points, bands at 226 k-points): 14 s on 16 vCPUs (AMD EPYC).", "Together these used 31 vCPU-minutes."]}}